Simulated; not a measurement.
{"formula": "AgCoO2", "space_group": "P6_3/mmc", "property": "electric field gradients and quadrupole couplings", "method": {"name": "r²SCAN+U (U = 2.3 eV on Co)", "program": "dft", "known_error": "In our tests on 74 crystals, none a known magnet or with a U, 83 quadrupole couplings lay typically 10% from the measured ones, but small ones can be far off, and in four salts with nearly degenerate d orbitals Fe's Mössbauer splittings were mostly 1.6 to 3 times too large."}, "notes": ["The gradients are for atoms at rest. Vzz is the tensor's principal value of largest size. A coupling is the size of eQVzz/h, for the isotope's tabulated quadrupole moment Q (Stone, IAEA, INDC(NDS)-0833, 2021).", "The remaining notes are on the crystal's structure and ground state.", "r²SCAN+U puts Cu's and Ag's filled d levels too high, so such a compound's gap is typically 0.8 to 1.5 eV too narrow, and can close."], "structure": {"cell": {"a": 2.867, "c": 12.254}, "sites": [["Ag", "2c", "1/3", "2/3", 0.25], ["Co", "2a", 0, 0, 0], ["O", "4f", "1/3", "2/3", 0.0784]], "relaxed_in": "r²SCAN+U (U = 2.3 eV on Co)", "starting_structure": "a calculated one from the Materials Project"}, "values": {"sites": {"Ag": {"Vzz_1e21_V_per_m2": -16.3, "asymmetry": 0.0}, "Co": {"Vzz_1e21_V_per_m2": -0.23, "asymmetry": 0.0, "Vzz_axis": "along c", "isotope": "59Co", "quadrupole_coupling_size_MHz": 2.35, "highest_NQR_line_MHz": 0.503}, "O": {"Vzz_1e21_V_per_m2": 2.4, "asymmetry": 0.0, "isotope": "17O", "quadrupole_coupling_size_MHz": 1.48, "highest_NQR_line_MHz": 0.445}}}, "ground_state": {"method": "r²SCAN+U", "program": "dft", "energy_above_hull_meV_per_atom": 0, "magnetic_order": "none"}, "notes_on_the_results": {"notes": ["By Löwdin's projections, Co's d orbitals hold 7.27 electrons, and dxy + dx²−y² − (dxz + dyz)/2 − dz² is −0.12, with z along the axis of Vzz. These counts move charge from anions to cations, so they compare only between sites with like neighbours, and to about 0.03 electron. A positive imbalance makes Vzz more positive, but uneven p orbitals, which aren't counted, often outweigh it."]}, "run_times": {"this_property": ["r²SCAN+U single point with electric field gradients (8 atoms, 507 k-points): 10 s on 4 vCPUs (AMD EPYC).", "r²SCAN+U single point (8 atoms, 507 k-points): 5 s on 4 vCPUs (AMD EPYC).", "Together these used 60 vCPU-seconds."]}}